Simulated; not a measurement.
{"formula": "GeSi15", "space_group": "P1", "property": "band gap", "method": {"name": "HSE06, without phonons or spin–orbit coupling, but for the values that name the coupling", "program": "dft", "known_error": "In our tests on 150 semiconductors to which it gave 1 to 4 eV, HSE06 missed the measured gap by 0.3 eV on average, and was up to about 1 eV too narrow in ionic ones."}, "notes": ["Whether the gap is direct is left open, since the calculated cell is nearly 16 copies of a smaller one, whose bands it folds together."], "values": {"band_gap_eV": 1.13, "gap_type": null, "least_direct_gap_eV": null, "band_gap_with_spin_orbit_eV": 1.11}, "structure": {"cell": {"a": 8.628, "b": 9.451, "c": 9.45, "alpha": 70.53, "beta": 68.59, "gamma": 68.58}, "sites": [["Ge", "1a", 0, 0, 0], ["Ge", "1a", 0.2509, 0.3141, 0.8117], ["Si", "1a", 0.0006, 0.7513, 0.7488], ["Si", "1a", 0.0007, 0.0014, 0.7457], ["Si", "1a", 0.0007, 0.7504, 0.4994], ["Si", "1a", 0.25, 0.0633, 0.3113], ["Si", "1a", 0.2501, 0.3132, 0.5586], ["Si", "1a", 0.2512, 0.0629, 0.5605], ["Si", "1a", 0.2506, 0.5631, 0.0625], ["Si", "1a", 0.2512, 0.5674, 0.8116], ["Si", "1a", 0.2509, 0.8128, 0.3128], ["Si", "1a", 0.254, 0.8108, 0.0634], ["Si", "1a", 0.5003, 0.1252, 0.1252], ["Si", "1a", 0.5004, 0.3755, 0.124], ["Si", "1a", 0.5001, 0.6249, 0.3754], ["Si", "1a", 0.5, 0.3757, 0.3737], ["Si", "1a", 0.5008, 0.8763, 0.6247], ["Si", "1a", 0.5016, 0.6266, 0.6242], ["Si", "1a", 0.5016, 0.875, 0.8746], ["Si", "1a", 0.504, 0.1233, 0.8754], ["Si", "1a", 0.7469, 0.9364, 0.1905], ["Si", "1a", 0.7496, 0.4391, 0.9369], ["Si", "1a", 0.7494, 0.1887, 0.4371], ["Si", "1a", 0.7493, 0.6875, 0.1875], ["Si", "1a", 0.7506, 0.9382, 0.438], ["Si", "1a", 0.7506, 0.1888, 0.6863], ["Si", "1a", 0.7508, 0.4383, 0.6869], ["Si", "1a", 0.7511, 0.6883, 0.9367], ["Si", "1a", 0.997, 0.2532, 0.0022], ["Si", "1a", 0.9994, 0.2514, 0.2508], ["Si", "1a", 1, 0.5011, 0.4987], ["Si", "1a", 0.9998, 0.5014, 0.2493]], "relaxed_in": "r²SCAN", "starting_structure": "a calculated one from the Open Quantum Materials Database"}, "ground_state": {"method": "r²SCAN", "program": "dft", "energy_above_hull_meV_per_atom": 2, "band_gap_eV": 0.76, "magnetic_order": "none"}, "notes_on_the_results": {"notes": ["The gap with spin–orbit coupling is HSE06's, less the 0.02 eV that the coupling takes from the gap in r²SCAN on this structure."]}, "run_times": {"this_property": ["HSE06 single point with band energies (32 atoms, 18 k-points, bands at 7 k-points): 60 s on 32 vCPUs (AMD EPYC).", "r²SCAN+SOC single point with band energies (32 atoms, 36 k-points, with a search for the band edges over many further k-points): 2.8 min on 16 vCPUs (AMD EPYC).", "Together these used 77 vCPU-minutes.", "Of these, the runs added for a study of the band edges with spin–orbit coupling (methods run: r²SCAN+SOC) used 45 vCPU-minutes.", "A calculation may also rest on runs that weren't added for it."]}}